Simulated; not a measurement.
{"formula": "AgCuS", "space_group": "Pnma", "property": "lattice thermal conductivity", "of": {"temperature_K": 600}, "method": {"name": "the phonons' Boltzmann equation with three-phonon, four-phonon and isotope scattering, and wave-like tunnelling between branches, on forces from r²SCAN", "program": "The DFT code, phono3py 4.13 and FourPhonon 1.3, with our own scripts for the force constants", "known_error": "In our tests near 300 K, some in PBEsol, crystals that were too anharmonic for this method or had imaginary modes came out at 0.3 to 4 times the measured value."}, "notes": ["Wavevectors q are in the reciprocal axes of the conventional cell.", "The remaining notes are on the crystal's structure and ground state.", "A measured crystal that otherwise matches it is reported with a distortion to a lower symmetry, which the calculated one lacks.", "r²SCAN puts Cu's and Ag's filled d levels too high, so such a compound's gap is typically 0.6 to 1.1 eV too narrow, and can close."], "caution": "Some of these results are doubtful; see the notes after them.", "values": {"conductivity_W_per_m_K": null}, "structure": {"cell": {"a": 8.156, "b": 3.98, "c": 6.577}, "sites": [["Ag", "4c", 0.0127, 0.25, 0.1787], ["Cu", "4c", 0.24, 0.25, 0.8015], ["S", "4c", 0.2268, 0.25, 0.4519]], "relaxed_in": "r²SCAN", "starting_structure": "a measured one from the Crystallography Open Database"}, "ground_state": {"method": "r²SCAN", "program": "dft", "energy_above_hull_meV_per_atom": 17, "magnetic_order": "none"}, "notes_on_the_results": {"notes": ["The conductivity isn't settled, since in displacements as large as thermal motion's at 600 K the cubic forces are 42.0% of the harmonic ones, and we trust force constants of the lattice at rest only up to 30%. The fitted force constants give no imaginary phonon.", "Its phonons' widths are on average 55.0% of their frequencies, counting none as over 100%, where we trust this perturbation theory only up to 8%. Without four-phonon scattering, whose calculated rates are unsure once they are so high, the mean width would be 20.6%. The solution itself came to 0.34 W/(m K), as a mean over directions. That and the figures below may be far off, and count as no values. In our tests, crystals that were too anharmonic mostly came out at 0.4 to 0.9 times their measured conductivities, but CuI at 4 times. The force constants were fitted to the forces in 118 randomly displaced supercells, with Born charges found by perturbation theory with r²SCAN.", "By direction, the solution came to 0.27 W/(m K) along a, 0.40 along b and 0.34 along c.", "The heat capacity is 2.29 MJ/(m³ K). In displacements as large as classical thermal motion's, the cubic forces are 42% of the harmonic ones. The strongest bonds set that figure, which says little of a loosely held atom. Over all the modes, most of which carry little heat, the phonons' widths are on average 55.0% of their frequencies, and would be 20.6% without four-phonon scattering. Four-phonon collisions make 49% of the scattering of those that carry the heat.", "Half of the heat is carried by phonons below 123 cm⁻¹, and nine tenths below 315, in a spectrum that reaches 349 and whose widest gap runs from 161 to 209. Half is carried by free paths of over 0.21 nm, in modes that hold 9.7% of the heat capacity. Half is carried by phonons that are faster than 1.5 km/s, and half by those that live longer than 0.13 ps. These medians follow whichever modes still carry the heat, so more scattering can raise them.", "By frequency, in steps of 50 cm⁻¹ from zero, the shares of the heat are 20, 16, 25, 3, 8, 10 and 18%. By branch, counted from the lowest at each wavevector, the first 6 carry 8, 8, 2, 0, 1 and 0%, and the other 30 together 80%.", "These are the 8 modes with the largest shares of the heat on this mesh of 637 wavevectors, each with its number of equivalent wavevectors, its frequency, speed and lifetime, and their joint share: branch 2 at q = (0, 1/13, 0), ×2, 11 cm⁻¹, 1.6 km/s, 6.0 ps, 1.7%; branch 2 at q = (0, 0, 1/7), ×2, 12 cm⁻¹, 1.6 km/s, 5.5 ps, 1.7%; branch 2 at q = (1/7, 0, 1/7), ×4, 17 cm⁻¹, 1.9 km/s, 1.9 ps, 1.3%; branch 1 at q = (0, 0, 1/7), ×2, 9 cm⁻¹, 1.2 km/s, 5.5 ps, 1.1%; branch 1 at q = (1/7, 0, 1/7), ×4, 14 cm⁻¹, 1.4 km/s, 2.5 ps, 1.0%; branch 1 at q = (1/7, 0, 0), ×2, 7 cm⁻¹, 1.2 km/s, 6.3 ps, 0.9%; branch 2 at q = (1/7, 0, 0), ×2, 7 cm⁻¹, 1.2 km/s, 5.5 ps, 0.8%; branch 1 at q = (1/7, 1/13, 0), ×4, 13 cm⁻¹, 1.4 km/s, 2.2 ps, 0.8%. The modes nearest Γ also stand for the longer waves that the mesh misses, so their shares, and those of the lowest frequencies, depend on the mesh. The four-phonon rates are sampled at random, so the lifetime and share of a mode that is scattered mostly that way can be far off.", "It would be 41% higher without four-phonon scattering, the same with one isotope of each element, and the same by relaxation times, which treat every collision as resisting the flow. Tunnelling between modes gives 70% of it, or 0.23 W/(m K), which is left out of the shares of the heat above. In grains of 100 nm, whose walls scatter every phonon, it is 0.33 W/(m K), or 97% as much. Of the heat in those grains, tunnelling aside, half is carried below 124 cm⁻¹ and nine tenths below 315, and the lowest three branches carry 17%. With the bulk crystal's tunnelling, the conductivity within such a grain is 0.27 W/(m K) along a, 0.40 along b and 0.34 along c. Tunnelling isn't calculated again for the mean values without four-phonon scattering, with one isotope of each element and in grains, but is held at 0.23 W/(m K).", "By the fitted force constants, the lowest optical mode at Γ is 30 cm⁻¹, moving the atoms mostly along c, with 95% of its kinetic energy on Ag; and the lowest mode of the waves that double the cell, at q = (1/2, 0, 0), is 22 cm⁻¹, moving the atoms mostly along c, with 73% of its kinetic energy on Ag and 17% on Cu. Under 40 cm⁻¹ the fit can be off by tens of cm⁻¹, and can hide a weak instability.", "At 600 K its phonons are strongly damped. Heat then also shifts their frequencies, which is left out, and can change the value by a third or more.", "A separate calculation of its harmonic spectrum, by frozen waves, found no imaginary mode at its own wavevectors.", "The remaining notes are on the crystal's structure and ground state.", "The crystal's relaxation began in space group Pmc2_1 with 12 atoms in the primitive cell, and ended within 0.03 Å of the higher symmetry of space group Pnma."]}, "run_times": {"this_property": ["Drawing of randomly displaced supercells: 2 s on 4 vCPUs (AMD EPYC).", "r²SCAN single point, 94 runs: from 10 s (48 atoms, 2×2×2 k-mesh) to 46 s (60 atoms, 8 k-points) on 16 vCPUs, summing to 32 min.", "r²SCAN single point, 28 runs (36 atoms): from 32 s (8 k-points) to 46 s (12 k-points) on 4 vCPUs (AMD EPYC), summing to 19 min.", "r²SCAN DFPT permittivity and Born charges with their ground state (12 atoms, 200 k-points, further k-points of its own for the field's response): 77 s on 16 vCPUs (AMD EPYC).", "phono3py and FourPhonon, phonon Boltzmann transport with three-phonon scattering and randomly sampled four-phonon processes, after a fit of force constants to given forces (12 atoms, 637 three-phonon q-points): 2.5 min on 16 vCPUs (AMD EPYC).", "Together these used 11 vCPU-hours."]}}